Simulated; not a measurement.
{"formula": "Ni2AuGa", "space_group": "P4/mmm", "property": "orbital make-up of the electronic states", "method": {"name": "r²SCAN, with Löwdin's projections of the states", "program": "our DFT code", "known_error": "In our tests on 61 crystals, our DFT code and VASP agreed within 0.05 eV on a centre and 1 point on a share nine times in ten, but another choice of orbitals often changes a share by 10 to 60% of itself, and typically moves a centre by 0.1 eV, or by 0.3 for an early metal's d and 0.7 for a metal's p."}, "notes": ["Our DFT code projects the states on free atoms' orbitals, made orthogonal by Löwdin's method, and our own script averages over energy, so counts and shares are approximate.", "A shell's centre is the mean energy of the middle 80% of its filled states, over all its element's atoms, and its marks are the means around their 10% and 90% points. Its count includes its share of the bonds, so a formally empty shell has one too.", "Energies are from the Fermi level, and states are counted down to −12 eV, or −17 for Ga 4s and Ga 4p. A shell may have gaps between its marks, so its centre is a mean and needn't be a level. Weight in a distant band can pull a mark far out, and the centre too.", "Densities of states are of both spins, and are converged to about 5%, except beside narrow peaks and in dips. Those at the Fermi level are averaged over about 0.1 eV, so beside a steep edge they take in its tail.", "The rest of the states lies in shells that aren't named, such as most elements' outer s, or in no orbital, as between the atoms. Most metals' empty p shells aren't projected on, so their neighbours' counts and shares take in part of that weight.", "These states are calculated without spin–orbit coupling, which would split Au 5d."], "values": {"filled_shells": {"Ni 3d": {"electrons_per_atom": 8.9, "centre_eV": -1.4, "lower_mark_eV": -3.3, "upper_mark_eV": -0.5}, "Au 5d": {"electrons_per_atom": 9.6, "centre_eV": -5.38, "lower_mark_eV": -6.6, "upper_mark_eV": -2.6}, "Ga 4s": {"electrons_per_atom": 1.4, "centre_eV": -7.0, "lower_mark_eV": -9.8, "upper_mark_eV": -1.4}, "Ga 4p": {"electrons_per_atom": 2.4, "centre_eV": -4.41, "lower_mark_eV": -7.8, "upper_mark_eV": -1.6}}, "states_at_the_fermi_level_per_eV_per_atom": 0.33, "mean_states_per_eV_per_atom_in_ranges_from_the_fermi_level": {"−1.5 to 0 eV": 1.98, "−0.3 to 0 eV": 1.01, "0 to 0.3 eV": 0.15, "0 to 1.5 eV": 0.34}, "shares_at_the_fermi_level_percent": {"Ni 3d": 75, "Ga 4p": 7, "Au 5d": 6, "Ga 4s": 5, "the rest": 5}, "states_at_the_fermi_level_per_eV_per_atom_of_its_element": {"Ni 3d": 0.49, "Au 5d": 0.085, "Ga 4s": 0.071, "Ga 4p": 0.097}}, "structure": {"cell": {"a": 3.805, "c": 3.57}, "sites": [["Ni", "2e", 0, 0.5, 0.5], ["Au", "1a", 0, 0, 0], ["Ga", "1c", 0.5, 0.5, 0]], "relaxed_in": "r²SCAN", "starting_structure": "a calculated one from the Alexandria database"}, "ground_state": {"method": "r²SCAN", "program": "our DFT code", "energy_above_hull_meV_per_atom": 61, "magnetic_order": "none"}, "notes_on_the_results": {"notes": ["Within 1.5 eV of the Fermi level the density of states, per eV and atom and averaged over about 0.1 eV, is highest (3.30) at −1.00 eV. It stays above half of that from −1.43 to −0.68 eV. Within 1.5 eV of the Fermi level it is lowest (0.13) at +0.20 eV."]}, "run_times": {"this_property": ["Our DFT code, r²SCAN single point with density of states (4 atoms, 810 k-points, 5,202-point k-mesh for the density of states): 16 s on 4 vCPUs (AMD EPYC)."]}}